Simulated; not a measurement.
{"formula": "Sr(BH4)2", "space_group": "Pbcn", "property": "lattice thermal conductivity", "of": {"temperature_K": 600}, "method": {"name": "the phonons' Boltzmann equation with three-phonon, four-phonon and isotope scattering, and wave-like tunnelling between branches, on forces from r²SCAN", "program": "The DFT code, phono3py 4.13 and FourPhonon 1.3, with our own scripts for the force constants", "known_error": "In our tests near 300 K, some in PBEsol, crystals that were too anharmonic for this method or had imaginary modes came out at 0.3 to 4 times the measured value."}, "notes": ["The crystal is taken as perfectly ordered, and any mixing of its elements on one kind of site, as in a solid solution, would usually lower the conductivity, and greatly if their masses differ widely.", "Wavevectors q are in the reciprocal axes of the conventional cell.", "The remaining notes are on the crystal's structure and ground state.", "The gap in r²SCAN is typically 20 to 30% too narrow, by our tests."], "caution": "Some of these results are doubtful; see the notes after them.", "values": {"conductivity_W_per_m_K": null}, "structure": {"cell": {"a": 6.759, "b": 8.523, "c": 7.744}, "sites": [["Sr", "4c", 0, 0.1335, 0.25], ["B", "8d", 0.2105, 0.1529, 0.5765], ["H", "8d", 0.0358, 0.1166, 0.5823], ["H", "8d", 0.2068, 0.3934, 0.2072], ["H", "8d", 0.2079, 0.4044, 0.9513], ["H", "8d", 0.2095, 0.2956, 0.5654]], "relaxed_in": "r²SCAN", "starting_structure": "a calculated one from the Materials Cloud three-dimensional crystals database, as copied in the data set Massive Atomic Diversity"}, "ground_state": {"method": "r²SCAN", "program": "dft", "energy_above_hull_meV_per_atom": 0, "magnetic_order": "none"}, "notes_on_the_results": {"notes": ["The conductivity isn't settled, since at 600 K the calculated widths of its phonons are on average 80.3% of their frequencies, counting none as over 100%, and we trust this perturbation theory only up to 8%. Without four-phonon scattering, whose calculated rates are unsure once they are so high, the mean width would be 13.2%. The fitted force constants give no imaginary phonon.", "The mesh of phonons is too coarse for it. The solution itself came to 3.08 W/(m K), as a mean over directions. That and the figures below may be far off, and count as no values. In our tests, crystals that were too anharmonic mostly came out at 0.4 to 0.9 times their measured conductivities, but CuI at 4 times. The force constants were fitted to the forces in 36 randomly displaced supercells, with Born charges found by perturbation theory with r²SCAN.", "By direction, the solution came to 2.96 W/(m K) along a, 3.17 along b and 3.10 along c.", "The heat capacity is 2.54 MJ/(m³ K). In displacements as large as classical thermal motion's, the cubic forces are 26% of the harmonic ones. The strongest bonds set that figure, which says little of a loosely held atom. Over all the modes, most of which carry little heat, the phonons' widths are on average 80.3% of their frequencies, and would be 13.2% without four-phonon scattering. Four-phonon collisions make 81% of the scattering of those that carry the heat.", "Half of the heat is carried by phonons below 39 cm⁻¹, and nine tenths below 74, in a spectrum that reaches 2452 and whose widest gap runs from 1303 to 2364. Half is carried by free paths of over 1.00 nm, in modes that hold 0.16% of the heat capacity. Half is carried by phonons that are faster than 2.3 km/s, and half by those that live longer than 0.41 ps. These medians follow whichever modes still carry the heat, so more scattering can raise them.", "By frequency, in steps of 20 cm⁻¹ from zero, the shares of the heat are 6, 52, 26, 6, 4 and 2%, with 4% above 120. By branch, counted from the lowest at each wavevector, the first 6 carry 16, 23, 37, 9, 4 and 1%, and the other 126 together 10%.", "These are the 8 modes with the largest shares of the heat on this mesh of 125 wavevectors, each with its number of equivalent wavevectors, its frequency, speed and lifetime, and their joint share: branch 3 at q = (0, 1/5, 0), ×2, 34 cm⁻¹, 4.2 km/s, 1.3 ps, 19.1%; branch 2 at q = (0, 0, 1/5), ×2, 21 cm⁻¹, 2.4 km/s, 1.5 ps, 7.7%; branch 3 at q = (0, 0, 1/5), ×2, 41 cm⁻¹, 4.3 km/s, 0.42 ps, 7.4%; branch 3 at q = (1/5, 0, 0), ×2, 39 cm⁻¹, 3.6 km/s, 0.46 ps, 6.6%; branch 4 at q = (1/5, 1/5, 0), ×4, 48 cm⁻¹, 3.0 km/s, 0.36 ps, 5.7%; branch 1 at q = (1/5, 0, 1/5), ×4, 27 cm⁻¹, 2.2 km/s, 0.31 ps, 2.5%; branch 2 at q = (0, 1/5, 0), ×2, 19 cm⁻¹, 2.2 km/s, 0.62 ps, 2.5%; branch 2 at q = (0, 0, 2/5), ×2, 40 cm⁻¹, 2.0 km/s, 0.86 ps, 2.4%. The modes nearest Γ also stand for the longer waves that the mesh misses, so their shares, and those of the lowest frequencies, depend on the mesh. The four-phonon rates are sampled at random, so the lifetime and share of a mode that is scattered mostly that way can be far off.", "It would be 8% higher without four-phonon scattering, the same with one isotope of each element, and the same by relaxation times, which treat every collision as resisting the flow. Tunnelling between modes gives 99% of it, or 3.1 W/(m K), which is left out of the shares of the heat above. In grains of 100 nm, whose walls scatter every phonon, it is 3.08 W/(m K), or 100% as much. That includes 3.1 W/(m K) of tunnelling, which was calculated again with the walls' scattering added to the modes' widths. Of the heat in those grains, tunnelling aside, half is carried below 39 cm⁻¹ and nine tenths below 76, and the lowest three branches carry 75%. With tunnelling, the conductivity within such a grain is 2.96 W/(m K) along a, 3.17 along b and 3.10 along c. Tunnelling isn't calculated again for the mean values without four-phonon scattering and with one isotope of each element, but is held at 3.1 W/(m K).", "By the fitted force constants, the lowest optical mode at Γ is 40 cm⁻¹, moving the atoms mostly along a, with 60% of its kinetic energy on Sr, 30% on B and 11% on H; and the lowest mode of the waves that double the cell, at q = (0, 1/2, 0), is 29 cm⁻¹, moving the atoms mostly along a, with 75% of its kinetic energy on Sr and 18% on B. Under 40 cm⁻¹ the fit can be off by tens of cm⁻¹, and can hide a weak instability. A mode can be low because its atoms are heavy, so these shares needn't show which atom is held most loosely.", "At 600 K its phonons are strongly damped. Heat then also shifts their frequencies, which is left out, and can change the value by a third or more. The widths and the four-phonon share may be too high, and the conductivity too low, since the crystal has stiff bonds, with phonons up to 2452 cm⁻¹, and where such bonds swing, as in a molecular ion, this method can overstate four-phonon scattering. Hydrogen's zero-point motion is large, and its effect on the force constants is left out. In our test, r²SCAN gave LiH 1.5 times its measured conductivity, and NaH 3 times a pressed pellet's.", "In its harmonic spectrum, by frozen waves, a mode at Γ or on the zone's boundary is too soft, beside the calculation's noise, to be sure of its frequency or that it's real."]}, "run_times": {"this_property": ["Drawing of randomly displaced supercells: 6 s on 4 vCPUs (AMD EPYC).", "r²SCAN single point, 40 runs: from 7 s (132 atoms, 6 k-points) to 45 s (220 atoms, 9 k-points) on 16 vCPUs, summing to 10 min.", "r²SCAN DFPT permittivity and Born charges with their ground state (44 atoms, 24 k-points, further k-points of its own for the field's response): 15 s on 16 vCPUs (AMD EPYC).", "phono3py and FourPhonon, phonon Boltzmann transport with three-phonon scattering and randomly sampled four-phonon processes, after a fit of force constants to given forces (44 atoms, 125 three-phonon q-points): 10 min on 16 vCPUs (AMD EPYC).", "Together these used 5.5 vCPU-hours."]}}